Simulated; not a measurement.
{"formula": "AgNiSe3", "space_group": "C2/m", "property": "relaxed structure and formation energy", "method": {"name": "r²SCAN", "program": "dft", "known_error": "On magnetic metals in our tests, it missed measured formation enthalpies by 0.08 eV per atom and volumes by 2% on average. Its competing phases and elements may have used any of our builds. Put on one zero, their energies agreed within 0.13 meV per atom in nine of ten, but about one magnetic run in fifty ended in another state."}, "notes": ["A learned potential took the relaxation's first steps, and DFT finished it. No distortion of lower symmetry was looked for, except any that an order of spins or orbitals brings, so the crystal may be unstable against one.", "The hull is built from a list of measured and predicted phases of these elements, in the same method. Most of those were relaxed by a learned potential and then loosely by DFT, which in a few left the potential's cell as it was.", "In our tests the cohesive energies of 22 transition metals missed by 0.4 eV per atom on average, and a compound carries its elements' errors in proportion.", "A label such as Se1 counts that element's sites, in the structure's order.", "The formation energy is relative to fcc Ag, ferromagnetic fcc Ni and trigonal Se.", "Our list of phases has no other structure of this formula, so none was compared."], "caution": "Some of these results are doubtful; see the notes after them.", "values": {"formation_energy_eV_per_atom": -0.183, "energy_above_hull_meV_per_atom": 57, "cohesive_energy_eV_per_atom": 3.2, "band_gap_eV": 0.0, "states_at_fermi_level_per_eV_per_atom": 0.13, "unenhanced_sommerfeld_coefficient_mJ_per_K2_per_mol_of_atoms": 0.3, "density_g_per_cm3": 6.61, "volume_Å3_per_atom": 20.26, "magnetic_order": "antiferromagnetic", "kind_of_order_is_decided_in_this_method": true, "net_moment_μB_per_formula_unit": 0.0, "dimensions_of_bonding": 3, "is_polar": false, "nearest_neighbours_Å": {"Ni–Se": 2.39, "Ag–Se": 2.65}, "neighbours": {"Ag": "4 Se (2 at 2.65, 1 at 2.68 and 1 at 2.77 Å) and 1 Ag at 2.91 Å [AgSe₄, with angles of 68, 107 and 119°]", "Ni": "6 Se (2 at 2.39, 2 at 2.44 and 2 at 2.51 Å) [NiSe₆ octahedron, angles 68 to 98°]", "Se1": "2 Ni at 2.39 Å (112° apart), 2 Ag at 2.68 and 2.77 Å and 1 Se at 2.69 Å", "Se2": "2 Ni at 2.44 and 2.51 Å, 1 Se at 2.47 Å and 1 Ag at 2.65 Å"}, "shortest_distances_of_other_pairs_Å": {"Ni–Ni": 3.93}, "lowest_mixture_of_other_formulas": [{"formula": "NiSe2", "space_group": "Pa-3", "share_of_atoms": 0.6, "formation_energy_eV_per_atom": -0.325, "structure_is_from": "the Materials Project"}, {"formula": "AgSe2", "space_group": "Pnnm", "share_of_atoms": 0.2, "formation_energy_eV_per_atom": -0.088, "structure_is_by_analogy": true}, {"formula": "Ag2Se", "space_group": "P2_12_12_1", "share_of_atoms": 0.2, "formation_energy_eV_per_atom": -0.132, "structure_is_from": "the Materials Project"}], "energy_above_that_mixture_meV_per_atom": 57}, "structure": {"cell": {"a": 6.822, "b": 11.795, "c": 5.736, "beta": 118.62}, "sites": [["Ag", "4i", 0.1238, 0, 0.289], ["Ni", "4g", 0, 0.3325, 0], ["Se", "4i", 0.4886, 0, 0.2274], ["Se", "8j", 0.0846, 0.1938, 0.7441]], "relaxed_in": "r²SCAN", "before_relaxation": {"source": "a calculated one from the Alexandria database", "space_group": "C2/m", "cell": {"a": 6.752, "b": 11.796, "c": 5.88, "beta": 118.95}, "sites": [["Ag", "4i", 0.1216, 0, 0.2931], ["Ni", "4g", 0, 0.3329, 0], ["Se", "4i", 0.4899, 0, 0.2303], ["Se", "8j", 0.0902, 0.1959, 0.7517]]}}, "notes_on_the_results": {"notes": ["The states at the Fermi level are averaged over about 0.1 eV. Its bands overlap so little that this average may be what gives it most of them, so they and the Sommerfeld coefficient are only rough.", "Through its 4 Se, Ag shares an edge with 1 Ag, and corners with 8 Ni. Through its 6 Se, Ni shares edges with 3 Ni, and corners with 8 Ag.", "Only some starts reach its moments, and DFT often gives such a metal moments that the real one lacks, so this one's may not be real.", "It has no gap, as the valence and conduction bands overlap, by at least 0.07 eV.", "Its bands, in r²SCAN, touch or overlap only slightly, and that functional can close a real gap."]}, "run_times": {"relaxation_and_ground_state": ["The learned potential PET-OMat, first guess at the structure, which DFT may not use (10 atoms): 13 s on 4 vCPUs (AMD EPYC).", "r²SCAN single point, 6 runs (10 atoms): from 13 s (48 k-points, spin-polarised) to 22 s (240 k-points, light settings) on 4 vCPUs (AMD EPYC), summing to 1.9 min.", "r²SCAN single point, 26 runs: from 13 s (10 atoms, 490 k-points) to 80 s (20 atoms, 120 k-points, spin-polarised, light settings) on 16 vCPUs (AMD EPYC), summing to 14 min.", "r²SCAN relaxation, 4 runs: from 18 s (10 atoms, 252 k-points, 6 steps) to 1.8 min (20 atoms, 120 k-points, spin-polarised, 7 steps) on 16 vCPUs (AMD EPYC), summing to 3.5 min.", "r²SCAN single point with band energies, 3 runs (20 atoms, 240 k-points, spin-polarised): from 80 s (bands at 52 k-points) to 2.3 min (bands at 180 k-points) on 16 vCPUs (AMD EPYC), summing to 5.0 min.", "Together these used 6.0 vCPU-hours."]}}